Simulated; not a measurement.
{"formula": "Pr2US5", "space_group": "Pnma", "property": "Bader charges", "method": {"name": "r²SCAN, with Bader's analysis of the density", "program": "our DFT code", "known_error": "In our tests on ten compounds of lanthanides with 4f in the core, our DFT code's charge on the lanthanide was 0.03 to 0.08 e higher than VASP's, and no other element's differed by more."}, "notes": ["Sites are numbered by element in the order of the structure's list, and are given only where an element's atoms differ by 0.05 e or more.", "A Bader charge is not an oxidation state: in a salt it's usually smaller, and in an alloy it also counts how the atoms share the space.", "Our own script averages the atoms' charges, and gives any maximum of the density on a bond between two like atoms of a non-metal or metalloid to those atoms.", "The values leave out spin–orbit coupling.", "The remaining notes are on the crystal's structure and ground state.", "Pr is calculated as trivalent, with its 4f electrons held in the core, so their moment and levels are left out. Its PAW file is pslibrary's, regenerated with an added f projector that was set by agreement with VASP.", "A partly filled 5f shell has several states in r²SCAN, and a calculation can end in one that is up to 0.1 eV per atom above the lowest, with another gap and another ranking of the magnetic orders.", "The ground state's moments on uranium are the spins alone, without the orbital moments that spin–orbit coupling brings. The real moments on uranium, and their order, may be quite different, or they may vanish.", "r²SCAN puts the filled 5f levels of uranium too high and the empty ones too low, so the real gap may be much wider than r²SCAN's.", "The ground state's band edges weren't searched for again with spin–orbit coupling, so its gap with that may be too wide. The ground state's two gaps alone don't show whether spin–orbit coupling has inverted the bands.", "With spin–orbit coupling a gap in r²SCAN is usually too narrow, unless the bands are inverted, so it needn't be nearer the real one than the gap without.", "The ground state's values with spin–orbit coupling are our DFT code's without it, plus the changes that VASP finds in r²SCAN, since our DFT code can't add it with our PAW files that hold 4f electrons in the core.", "r²SCAN can choose the wrong magnetic order, or give one to a crystal that really has none."], "caution": "The crystal's structure or ground state is in some doubt; see the notes after the results.", "structure": {"cell": {"a": 11.967, "b": 8.201, "c": 7.58}, "sites": [["Pr", "8d", 0.1765, 0.0003, 0.0238], ["U", "4c", 0.0099, 0.25, 0.5713], ["S", "4c", 0.0011, 0.25, 0.9543], ["S", "4c", 0.1859, 0.25, 0.3317], ["S", "4c", 0.2869, 0.25, 0.8051], ["S", "8d", 0.0944, 0.5402, 0.6615]], "relaxed_in": "r²SCAN", "starting_structure": "a calculated one from the Materials Project"}, "values": {"mean_charges_e": {"Pr": 1.97, "U": 2.14, "S": -1.22}, "charges_of_unlike_sites_e": {"S1": -1.27, "S2": -1.25, "S3": -1.27, "S4": -1.15}, "mean_basin_volumes_Å3": {"Pr": 19.3, "U": 18.9, "S": 25.7}}, "ground_state": {"method": "r²SCAN", "program": "our DFT code", "energy_above_hull_meV_per_atom": 0, "magnetic_order_without_4f_moments": "ferromagnetic", "kind_of_order_is_decided_in_this_method": false}, "notes_on_the_results": {"notes": ["The remaining notes are on the crystal's structure and ground state.", "The magnetic order is undecided, since the lowest states are too close to rank with confidence.", "The gap depends on the order: in r²SCAN and on the same k-points, another state, with opposed spins and no net moment, has a gap that is 0.10 eV wider."]}, "run_times": {"this_property": ["Our DFT code, r²SCAN single point with Bader charges (32 atoms, 72 k-points, spin-polarised): 2.5 min on 16 vCPUs (AMD EPYC)."]}}